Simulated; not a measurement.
{"formula": "FeRh4Ga5", "space_group": "P4/mmm", "property": "orbital make-up of the electronic states", "method": {"name": "r²SCAN, with Löwdin's projections of the states", "program": "our DFT code", "known_error": "In our tests on 61 crystals, our DFT code and VASP agreed within 0.05 eV on a centre and 1 point on a share nine times in ten, but another choice of orbitals often changes a share by 10 to 60% of itself, and typically moves a centre by 0.1 eV, or by 0.3 for an early metal's d and 0.7 for a metal's p."}, "notes": ["Our DFT code projects the states on free atoms' orbitals, made orthogonal by Löwdin's method, and our own script averages over energy, so counts and shares are approximate.", "A shell's centre is the mean energy of the middle 80% of its filled states, over all its element's atoms, and its marks are the means around their 10% and 90% points. Its count includes its share of the bonds, so a formally empty shell has one too.", "Energies are from the Fermi level, and states are counted down to −12 eV, or −17 for Ga 4s and Ga 4p. A shell may have gaps between its marks, so its centre is a mean and needn't be a level. Weight in a distant band can pull a mark far out, and the centre too.", "Densities of states are of both spins, and are converged to about 5%, except beside narrow peaks and in dips. Those at the Fermi level are averaged over about 0.1 eV, so beside a steep edge they take in its tail.", "The rest of the states lies in shells that aren't named, such as most elements' outer s, or in no orbital, as between the atoms. Most metals' empty p shells aren't projected on, so their neighbours' counts and shares take in part of that weight.", "The remaining notes are on the crystal's structure and ground state.", "r²SCAN puts the magnetic metals Cr, Fe and Co too low in energy beside many of their compounds, so one that has been made can seem unstable, most of all where that element is among its competing phases.", "r²SCAN can give a metal moments that are too large, or that the real one lacks, and can choose the wrong order."], "caution": "The crystal's structure or ground state is in some doubt; see the notes after the results.", "values": {"filled_shells": {"Fe 3d": {"electrons_per_atom": 6.8, "centre_eV": -2.49, "lower_mark_eV": -4.5, "upper_mark_eV": -0.6}, "Rh 4d": {"electrons_per_atom": 8.4, "centre_eV": -3.15, "lower_mark_eV": -5.7, "upper_mark_eV": -1.5}, "Ga 4s": {"electrons_per_atom": 1.0, "centre_eV": -8.1, "lower_mark_eV": -10.4, "upper_mark_eV": -4.5}, "Ga 4p": {"electrons_per_atom": 2.1, "centre_eV": -4.74, "lower_mark_eV": -8.9, "upper_mark_eV": -1.5}}, "states_at_the_fermi_level_per_eV_per_atom": 0.28, "mean_states_per_eV_per_atom_in_ranges_from_the_fermi_level": {"−1.5 to 0 eV": 0.41, "−0.3 to 0 eV": 0.28, "0 to 0.3 eV": 0.32, "0 to 1.5 eV": 0.47}, "shares_at_the_fermi_level_percent": {"Rh 4d": 35, "Fe 3d": 35, "Ga 4p": 19, "Ga 4s": 7, "the rest": 5}, "states_at_the_fermi_level_per_eV_per_atom_of_its_element": {"Fe 3d": 0.98, "Rh 4d": 0.25, "Ga 4s": 0.039, "Ga 4p": 0.11}}, "structure": {"cell": {"a": 2.973, "c": 15.145}, "sites": [["Fe", "1a", 0, 0, 0], ["Rh", "2g", 0, 0, 0.1999], ["Rh", "2g", 0, 0, 0.4003], ["Ga", "1d", 0.5, 0.5, 0.5], ["Ga", "2h", 0.5, 0.5, 0.097], ["Ga", "2h", 0.5, 0.5, 0.2985]], "relaxed_in": "r²SCAN", "starting_structure": "a calculated one from the Alexandria database"}, "ground_state": {"method": "r²SCAN", "program": "our DFT code", "energy_above_hull_meV_per_atom": 44, "magnetic_order": "antiferromagnetic"}, "notes_on_the_results": {"notes": ["Within 1.5 eV of the Fermi level the density of states, per eV and atom and averaged over about 0.1 eV, is highest (0.78) at the lower end of that range. Within 1.5 eV of the Fermi level it is lowest (0.27) at −0.20 eV.", "The remaining notes are on the crystal's structure and ground state.", "In its magnetic order, a distortion strains the crystal by up to 0.4%, which is averaged out in the structure that is given."]}, "run_times": {"this_property": ["Our DFT code, r²SCAN single point with density of states (20 atoms, 216 k-points, 1,210-point k-mesh for the density of states, spin-polarised): 2.4 min on 16 vCPUs (AMD EPYC)."]}}